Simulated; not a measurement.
{"formula": "CoSe", "space_group": "P4/nmm", "property": "electron–phonon coupling and superconductivity", "method": {"name": "An attempt at harmonic phonons and their coupling to the electrons by linear response in r²SCAN, without spin–orbit coupling, and then at the isotropic Eliashberg equations, with an assumed μ* of 0.13, the conventional value (arXiv:cond-mat/9604124), which we take at the phonons' root mean square energy", "program": "dft", "known_error": "In our tests on 39 superconductors it gave 0.3 to 5.5 times the measured transition temperature, and typically 1.3 times, on 20 its λ was typically 1.5 times the value inferred from experiment, and a few metals that hardly superconduct, or don't, got transitions of up to 12 K."}, "notes": ["With an eighth of the points on the mesh for the Fermi surface, λ comes out within 1%, and the transition within 0.1 K. The full mesh's density of states is within 3% of the converged one. The phonons' own mesh wasn't refined. At q = (0, 0, 0.5), q = (0.5, 0, 0), q = (0.5, 0, 0.5) and q = (0.5, 0.5, 0) in the reciprocal axes of the cell that is given, where a distortion would double the primitive cell, the phonons are merely interpolated, so an instability there could be missed.", "Spin fluctuations are left out, and if they are strong here they would lower the transition, or remove it.", "The second relaxation and the linear response have no dispersion forces.", "The remaining notes are on the crystal's structure and ground state.", "Without a U, r²SCAN+rVV10 can turn an insulating sulfide or selenide with moments into a metal, as r²SCAN did GaV₄S₈ in our tests, though most such metals had no gap in HSE06 either.", "r²SCAN+rVV10 can give a metal moments that are too large, or that the real one lacks, and can choose the wrong order.", "r²SCAN puts the magnetic metals Cr, Fe and Co too low in energy beside many of their compounds, so this crystal's energy above the hull may be too high."], "caution": "Some of these results are doubtful; see the notes after them.", "values": {"electron_phonon_coupling_lambda": null, "superconducting_temperature_K": null}, "structure": {"origin_choice": 2, "cell": {"a": 3.672, "c": 5.452}, "sites": [["Co", "2a", 0.75, 0.25, 0], ["Se", "2c", 0.25, 0.25, 0.2668]], "relaxed_in": "r²SCAN+rVV10", "starting_structure": "a calculated one from the Open Quantum Materials Database"}, "ground_state": {"method": "r²SCAN+rVV10", "program": "dft", "energy_above_hull_meV_per_atom": 106, "magnetic_order": "antiferromagnetic"}, "notes_on_the_results": {"notes": ["No value is given. The ground state has moments, which a run in PBEsol didn't keep, and this calculation is of the crystal without them.", "The run's numbers follow all the same. They may be far off.", "The DFT code relaxed the crystal again in r²SCAN, where its volume is 1.6% smaller and its cell's proportions change by 6%. Linear response gave its harmonic phonons and their coupling to the electrons, on a mesh that stands for a supercell 11 Å wide. The electrons' smearing of 0.4 eV, with which the phonons were calculated, can hide a weak charge-density wave. For the sums over the Fermi surface, the phonons and their coupling were interpolated onto a much denser mesh.", "Coupling: λ = 1.29, with 1.21 states per eV per atom at r²SCAN's Fermi level. The density of states is averaged over much less than 0.1 eV, and a mean over that range differs from it. The phonons that couple have a logarithmic mean of 11.7 meV and a root mean square of 14.9 meV, so λ⟨ω²⟩ = 285 meV². That product goes inversely as the mass of the atoms that move, so it weighs light atoms most, and compares the strength of scattering only between crystals of like masses. The highest phonon is 41.4 meV.", "Phonons under 13.7 meV give half of λ. By wavevector, the 43% of the zone that couples most strongly gives half. The three lowest of the 12 branches give 59%. By the atoms that move, Co gives 0.41 and Se gives 0.87.", "Transition: the isotropic Eliashberg equations give 12.1 K with an assumed repulsion of μ* = 0.13 at the phonons' root mean square energy, 14.0 K with 0.10 and 10.4 K with 0.16. McMillan's formula gives 11.8 K, and Allen and Dynes's 12.9 K.", "The anisotropic equations, which let the gap vary over the Fermi surface as it can in a clean crystal, and follow the density of states away from the Fermi level, give 13.1 K. At a quarter of that temperature, the middle 90% of the states at the Fermi level have gaps of 1.85 to 2.70 meV, a spread of 36% of their mean.", "The coupling makes the electrons 1 + λ = 2.29 times as heavy, and with that their heat capacity over the temperature is γ = 13.09 mJ/(mol K²) per formula unit. The bands alone give a plasma energy of E = 3.5 eV and a Fermi speed of v = 0.26 × 10⁶ m/s, in the mean over directions. Without defects, the London penetration depth is then ħc√(1 + λ)/E = 85 nm. Mitrović's fit gives a superconducting gap of Δ = 2.16 meV for the isotropic transition, and so a coherence length of ħv/(πΔ(1 + λ)) = 11.2 nm.", "The remaining notes are on the crystal's structure and ground state.", "Another structure of this formula, one built by analogy with a form of MnSe, in space group F-43m, lies 73 meV per atom below the crystal.", "Another structure of this formula, one from the Materials Project in space group P6_3/mmc, lies 39 meV per atom below the crystal."]}, "run_times": {"this_property": ["r²SCAN single point (4 atoms, 108 k-points): 4 s on 4 vCPUs (Intel Xeon).", "r²SCAN relaxation (4 atoms, 490 k-points, 7 steps): 12 s on 4 vCPUs (Intel Xeon).", "r²SCAN relaxation (4 atoms, 2,704 k-points, 5 steps): 9 s on 16 vCPUs (AMD EPYC).", "r²SCAN DFPT electron–phonon coupling with its ground state, Boltzmann resistivity and Eliashberg equations (4 atoms, 486 k-points, 18-point q-mesh, 9,216-point fine k- and q-mesh): 18 min on 16 vCPUs (AMD EPYC).", "Together these used 4.9 vCPU-hours."]}}